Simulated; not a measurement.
{"material": "amorphous SiO₂/largely crystalline HfO₂ with an oxide layer of 75% Mg and 25% V", "family": "dipole layers between amorphous silica and largely crystalline hafnia", "design": {"dopant": "V", "codopant": "Mg", "share": 75}, "added_cations_1e14_per_cm2": {"Mg": 5.44, "V": 1.81}, "method": "Learned potentials made this structure. NEP89 quenched the two films, and PET-MAD relaxed them, and then, with every mass set to 25 u, melted the middle of the stack at 5000 K, held it at 3200 K for 4.5 ps, cooled it to 1400 K in 9 ps and then to 100 K, and relaxed it. r²SCAN at 500 eV (PAW, Γ point, dipole correction) then relaxed it for up to 12 steps, towards 0.12 eV/Å. Atoms tagged 0 stayed where the potentials put them, and those tagged 2 moved as one body. The undoped stacks' and crystalline oxides' values were calculated beforehand in the DFT code, with the same PAW files. A threshold shift is the vacuum step of a blank, which is the same stack with a layer of HfO₂, less this stack's.", "check_against_measurements": "This method missed its check: for six elements, differences between mean shifts were 0.32 V off, where 0.25 was allowed and predicting no change gives 0.44. That supports a large change's direction, and not its size. The other quantities are unchecked. No measured shift was compared for V.", "limits": "There is no silicon channel, gate metal or fixed charge, and the layer was put at the interface by hand. The potentials have no explicit long-range electrostatics. PET-MAD's energies favour large dipoles more than r²SCAN's do, so it probably exaggerates differences between layers. The slab's free faces can set its gap. The melt's height is fixed by an assumed volume for each oxide, which the added thickness mostly repeats.", "note": "This is one small glass. Its step scatters from glass to glass by 0.6 to 1.2 V, depending on the layer, so only the mean of many is a prediction. A state's shares are as the DFT code divides it among the atoms, and another division would give other shares.", "zero_of_the_shifts": "The blank only adds HfO₂ to HfO₂, which should shift nothing, yet its vacuum step lies 0.26 ± 0.05 V from that of the stack with no layer, for an unknown cause. So the zero of these shifts is unsure by about that much, and those from the blank were mostly more negative than the measured ones.", "threshold_shift_of_all_cells_V": {"mean": -0.298, "standard_error": 0.081, "cells": 127, "mean_from_the_stack_with_no_layer": -0.029}, "r2SCAN": {"vacuum_step_hafnia_less_silica_eV": -0.845, "slab_gap_eV": 1.67, "highest_filled_state_shares": {"O": 0.96, "Si": 0.0, "Hf": 0.04, "Mg": 0.0, "V": 0.0}, "lowest_empty_state_shares": {"O": 0.26, "Si": 0.0, "Hf": 0.02, "Mg": 0.01, "V": 0.71}, "threshold_shift_V": -0.421, "largest_force_left_eV_per_angstrom": 0.099, "dopants": {"Mg": {"effective_coordination_number": 4.09, "oxygen_bond_angstrom": 2.013, "share_of_its_oxygens_on_Si": 0.56, "share_of_its_oxygens_on_Hf": 0.5}, "V": {"effective_coordination_number": 4.25, "oxygen_bond_angstrom": 1.758, "share_of_its_oxygens_on_Si": 0.12, "share_of_its_oxygens_on_Hf": 0.62}}, "Si_O_Si_bridges": 42, "oxygens_on_one_Si": 12, "O_O_bonds": 0}, "structure_from_the_learned_potentials": {"cell_angstrom": [10.5, 10.5, 28.0], "elements": "O O Si O O O O O O Si Si O Si Si Si O O O Si O O O Si O O O Si Si O O Si O O O Si O Si O O Si O O O O O Si O Si O Si Si O O Si Si Si O O O O O Si O O O O Si Si O O O O Hf O O Hf Hf O O Hf O O O Hf O O O O O O O O O Hf O O O Hf Hf O O Hf O Hf O O Hf O Hf O Hf O O O Hf O Hf Hf O O O O O Hf Hf O Hf Hf Hf Hf O O O O O O Hf O O O O Hf O O O Mg V O O O O Mg O O O O V O Mg Mg O Mg Mg", "tags": "0111101110000010111110111110000101101110001000100110001101101110110101012112212111112221121122221122211112222121211112222211211211111122112222221111111111111111111", "positions_angstrom": [[4.499, 5.243, 7.836], [1.797, 2.431, 9.65], [6.68, 5.867, 11.509], [7.309, 10.127, 11.131], [1.777, 8.134, 11.114], [5.368, 9.921, 7.665], [6.461, 6.732, 12.88], [9.457, 0.413, 9.841], [10.384, 6.723, 9.942], [0.792, 3.009, 8.486], [7.914, 2.068, 6.212], [8.447, 5.785, 8.345], [2.76, 0.124, 5.471], [0.438, 2.083, 5.701], [8.802, 6.737, 9.629], [2.792, 8.955, 5.058], [1.598, 5.412, 11.221], [8.399, 8.329, 9.48], [0.843, 6.835, 11.228], [8.201, 6.09, 11.004], [10.496, 2.341, 11.589], [0.823, 3.657, 5.316], [3.317, 8.353, 10.566], [5.864, 1.176, 9.626], [5.78, 1.689, 12.153], [7.926, 2.206, 10.891], [1.632, 2.116, 11.236], [3.788, 9.513, 7.859], [1.086, 4.467, 7.767], [6.609, 2.054, 5.206], [2.963, 7.455, 5.889], [3.525, 6.971, 9.704], [4.731, 3.863, 5.581], [7.716, 2.707, 13.558], [4.455, 5.702, 9.428], [4.02, 1.155, 5.053], [2.945, 4.693, 11.727], [0.186, 6.875, 12.784], [4.271, 8.585, 11.795], [8.201, 5.135, 6.888], [9.337, 1.757, 5.458], [6.716, 5.608, 6.319], [0.712, 1.276, 14.129], [8.079, 3.522, 6.916], [2.84, 0.066, 7.09], [6.01, 0.874, 8.081], [5.881, 6.115, 10.111], [5.057, 2.26, 5.739], [9.622, 5.495, 6.118], [9.412, 1.958, 10.351], [6.71, 1.105, 10.972], [3.342, 8.028, 7.366], [1.396, 0.926, 5.011], [5.08, 5.308, 6.306], [1.922, 0.364, 13.475], [0.231, 5.981, 14.204], [7.493, 1.018, 7.402], [1.946, 0.653, 11.853], [3.56, 5.496, 13.01], [1.676, 6.366, 5.906], [3.9, 4.52, 10.416], [6.211, 3.072, 12.883], [9.829, 3.015, 9.206], [4.261, 6.503, 5.508], [3.43, 9.541, 9.444], [1.28, 6.8, 15.212], [0.707, 5.04, 6.255], [8.744, 9.563, 10.526], [0.707, 1.94, 7.283], [2.508, 3.155, 12.111], [5.08, 1.998, 7.352], [3.353, 0.728, 14.108], [9.121, 4.649, 21.45], [5.627, 0.004, 19.213], [7.17, 2.572, 18.589], [3.869, 2.062, 22.555], [7.369, 2.063, 22.557], [2.723, 2.222, 19.022], [5.618, 6.011, 22.93], [2.96, 5.593, 14.935], [0.533, 9.58, 16.808], [5.361, 7.482, 18.291], [3.661, 5.299, 17.127], [0.415, 8.987, 18.681], [0.365, 8.785, 21.174], [9.122, 3.206, 22.979], [3.869, 8.784, 21.171], [4.522, 2.428, 17.262], [5.175, 3.346, 14.067], [3.873, 6.063, 20.972], [7.314, 3.444, 16.186], [9.534, 7.331, 18.429], [7.363, 8.783, 21.172], [9.114, 9.897, 21.457], [7.367, 6.064, 20.972], [9.115, 0.763, 22.93], [2.973, 3.629, 15.472], [0.368, 5.777, 18.857], [5.617, 9.901, 21.46], [7.374, 3.534, 21.164], [2.118, 3.204, 22.973], [2.406, 3.463, 17.584], [2.092, 9.931, 19.328], [4.182, 2.064, 15.237], [7.43, 5.271, 17.725], [0.37, 6.065, 20.97], [5.622, 4.651, 21.448], [5.618, 0.766, 22.936], [0.366, 7.308, 22.56], [9.151, 9.889, 19.354], [3.868, 7.309, 22.56], [9.653, 9.102, 11.698], [9.113, 8.452, 22.984], [5.203, 4.846, 19.307], [5.904, 3.831, 17.809], [3.669, 9.878, 16.939], [7.414, 7.173, 18.08], [0.368, 2.061, 22.554], [2.117, 6.009, 22.926], [3.872, 3.533, 21.162], [2.117, 0.762, 22.927], [0.365, 0.814, 20.971], [9.566, 2.748, 15.536], [7.56, 0.572, 18.832], [7.364, 7.308, 22.561], [9.321, 4.549, 19.304], [0.084, 0.999, 16.159], [2.117, 9.896, 21.455], [8.996, 3.558, 17.521], [3.752, 6.348, 18.864], [1.116, 4.656, 13.984], [2.194, 4.869, 19.29], [9.26, 5.616, 14.645], [1.79, 7.346, 18.563], [3.875, 0.814, 20.973], [2.117, 8.452, 22.983], [3.665, 0.533, 18.651], [0.466, 4.356, 17.358], [7.365, 0.814, 20.974], [0.37, 3.534, 21.16], [5.614, 8.455, 22.989], [2.121, 4.648, 21.448], [9.118, 6.011, 22.928], [5.62, 3.208, 22.975], [8.568, 0.409, 15.319], [10.332, 8.76, 13.344], [7.62, 9.292, 15.515], [6.431, 4.32, 11.931], [3.927, 7.454, 15.162], [8.777, 8.477, 14.55], [1.543, 9.383, 13.986], [4.933, 7.923, 13.403], [7.145, 7.427, 16.145], [1.777, 1.73, 16.684], [7.39, 9.556, 17.326], [6.148, 9.243, 14.737], [7.697, 2.057, 15.163], [9.328, 1.574, 17.78], [2.257, 8.726, 15.731], [5.05, 8.528, 16.525], [6.206, 1.325, 15.412], [10.496, 3.067, 13.749], [7.752, 6.701, 14.374]]}, "structure_after_r2SCAN": {"cell_angstrom": [10.5, 10.5, 28.0], "elements": "O O Si O O O O O O Si Si O Si Si Si O O O Si O O O Si O O O Si Si O O Si O O O Si O Si O O Si O O O O O Si O Si O Si Si O O Si Si Si O O O O O Si O O O O Si Si O O O O Hf O O Hf Hf O O Hf O O O Hf O O O O O O O O O Hf O O O Hf Hf O O Hf O Hf O O Hf O Hf O Hf O O O Hf O Hf Hf O O O O O Hf Hf O Hf Hf Hf Hf O O O O O O Hf O O O O Hf O O O Mg V O O O O Mg O O O O V O Mg Mg O Mg Mg", "tags": "0111101110000010111110111110000101101110001000100110001101101110110101012112212111112221121122221122211112222121211112222211211211111122112222221111111111111111111", "positions_angstrom": [[4.499, 5.243, 7.836], [1.828, 2.359, 9.582], [6.78, 5.793, 11.434], [7.354, 10.051, 11.039], [1.839, 7.991, 11.106], [5.368, 9.921, 7.665], [6.548, 6.574, 12.838], [9.554, 0.342, 9.802], [10.477, 6.63, 9.874], [0.792, 3.009, 8.486], [7.914, 2.068, 6.212], [8.447, 5.785, 8.345], [2.76, 0.124, 5.471], [0.438, 2.083, 5.701], [8.892, 6.71, 9.6], [2.792, 8.955, 5.058], [1.678, 5.228, 11.087], [8.516, 8.295, 9.436], [0.944, 6.662, 11.154], [8.3, 6.076, 10.977], [10.599, 2.191, 11.553], [0.823, 3.657, 5.316], [3.366, 8.292, 10.559], [5.855, 1.161, 9.628], [5.876, 1.631, 12.146], [7.988, 2.102, 10.829], [1.725, 1.944, 11.147], [3.788, 9.513, 7.859], [1.086, 4.467, 7.767], [6.609, 2.054, 5.206], [2.963, 7.455, 5.889], [3.594, 6.914, 9.703], [4.731, 3.863, 5.581], [7.906, 2.654, 13.394], [4.526, 5.658, 9.413], [4.02, 1.155, 5.053], [3.028, 4.514, 11.604], [0.276, 6.665, 12.698], [4.324, 8.521, 11.786], [8.201, 5.135, 6.888], [9.337, 1.757, 5.458], [6.716, 5.608, 6.319], [0.878, 1.031, 14.008], [8.079, 3.522, 6.916], [2.84, 0.066, 7.09], [6.01, 0.874, 8.081], [5.959, 6.08, 10.064], [5.057, 2.26, 5.739], [9.622, 5.495, 6.118], [9.485, 1.873, 10.328], [6.756, 1.029, 10.931], [3.342, 8.028, 7.366], [1.396, 0.926, 5.011], [5.08, 5.308, 6.306], [2.077, 0.127, 13.333], [0.365, 5.745, 14.106], [7.493, 1.018, 7.402], [2.048, 0.467, 11.715], [3.66, 5.313, 12.866], [1.676, 6.366, 5.906], [4.011, 4.407, 10.321], [6.386, 3.037, 12.792], [9.853, 3.0, 9.233], [4.261, 6.503, 5.508], [3.438, 9.496, 9.448], [1.442, 6.534, 15.1], [0.707, 5.04, 6.255], [8.826, 9.512, 10.502], [0.707, 1.94, 7.283], [2.642, 2.968, 11.998], [5.08, 1.998, 7.352], [3.52, 0.509, 13.921], [9.339, 4.292, 21.249], [5.839, -0.353, 19.013], [7.259, 2.258, 18.378], [4.087, 1.706, 22.354], [7.587, 1.706, 22.356], [3.008, 1.892, 18.835], [5.836, 5.655, 22.729], [3.119, 5.304, 14.787], [0.687, 9.26, 16.645], [5.566, 7.144, 18.187], [4.007, 4.876, 16.959], [0.609, 8.645, 18.507], [0.583, 8.429, 20.973], [9.34, 2.85, 22.778], [4.087, 8.428, 20.97], [4.695, 2.059, 16.966], [5.38, 3.369, 13.996], [4.091, 5.706, 20.77], [7.455, 3.132, 16.009], [9.729, 6.985, 18.246], [7.582, 8.427, 20.971], [9.332, 9.541, 21.256], [7.585, 5.708, 20.77], [9.333, 0.406, 22.728], [3.063, 3.313, 15.277], [0.577, 5.438, 18.655], [5.835, 9.545, 21.259], [7.592, 3.178, 20.962], [2.336, 2.848, 22.772], [2.586, 3.099, 17.406], [2.297, 9.582, 19.132], [4.406, 1.885, 14.952], [7.617, 4.938, 17.55], [0.588, 5.709, 20.769], [5.84, 4.294, 21.247], [5.836, 0.41, 22.735], [0.584, 6.952, 22.359], [9.36, 9.562, 19.15], [4.086, 6.952, 22.359], [9.685, 9.063, 11.716], [9.331, 8.096, 22.783], [5.431, 4.497, 19.137], [6.011, 3.547, 17.561], [3.844, 9.485, 16.787], [7.611, 6.823, 17.938], [0.586, 1.705, 22.352], [2.335, 5.653, 22.725], [4.09, 3.177, 20.96], [2.336, 0.406, 22.726], [0.583, 0.458, 20.769], [9.715, 2.46, 15.374], [7.754, 0.299, 18.663], [7.582, 6.952, 22.36], [9.524, 4.209, 19.12], [0.212, 0.661, 16.004], [2.335, 9.54, 21.254], [9.14, 3.267, 17.347], [3.97, 5.99, 18.693], [1.254, 4.435, 13.827], [2.402, 4.518, 19.082], [9.406, 5.355, 14.574], [2.008, 6.985, 18.349], [4.093, 0.458, 20.771], [2.335, 8.095, 22.781], [3.886, 0.168, 18.457], [0.641, 4.038, 17.164], [7.583, 0.458, 20.772], [0.588, 3.178, 20.958], [5.832, 8.099, 22.788], [2.339, 4.292, 21.247], [9.336, 5.655, 22.727], [5.838, 2.852, 22.774], [8.718, 0.146, 15.033], [10.455, 8.558, 13.281], [7.776, 9.071, 15.364], [6.572, 4.221, 11.761], [4.078, 7.135, 15.056], [8.948, 8.164, 14.504], [1.708, 9.149, 13.862], [5.044, 7.773, 13.338], [7.218, 7.142, 16.041], [1.843, 1.409, 16.6], [7.608, 9.333, 17.119], [6.279, 8.975, 14.619], [7.897, 1.832, 14.927], [9.447, 1.272, 17.585], [2.435, 8.435, 15.607], [5.247, 8.152, 16.388], [6.39, 1.09, 15.014], [10.667, 2.834, 13.648], [7.876, 6.436, 14.305]]}, "run_times": ["melt and quench of 2 cells with the learned potential PET-MAD, 64 runs (163 atoms): 3,228 to 6,364 s each on 4 vCPUs (AMD EPYC, Intel Xeon).", "r²SCAN relaxation, 128 runs (163 atoms): 107 to 753 s each on 16 vCPUs (AMD EPYC, Intel Xeon).", "HSE06 single point, 4 runs (163 atoms): 547 to 902 s each on 16 vCPUs (AMD EPYC, Intel Xeon)."]}